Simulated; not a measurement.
{"property": "adsorption energy", "adsorbate": "MoF6", "adsorbate_name": "molybdenum hexafluoride", "adsorbate_formula": "F6Mo", "surface": "bare monoclinic HfO₂(-111)", "series": ["Adsorption of compounds of Mo on bare monoclinic HfO₂(-111), changing the ligands", "Adsorption of the compounds MF6 on bare monoclinic HfO₂(-111), changing the central atom M", "Adsorption of MoF6 on bare oxides, changing the oxide", "Adsorption of MoF6 on monoclinic HfO₂(-111), changing how the surface is ended"], "definition": "The energy of the slab with one adsorbate, less those of the relaxed clean slab and the free adsorbate, so that a negative one means binding. It has no zero-point, thermal or spin–orbit term.", "method": "Plane-wave PAW DFT, with a dipole correction and Gaussian smearing of 0.01 eV, extrapolated to none. r²SCAN+rVV10 relaxed the slabs at a cutoff of 570 eV with the Γ point. rev-vdW-DF2, RPBE-D3, HSE06-D3 and ωB97M-V are self-consistent single points on those structures, at 510 eV (570 for ωB97M-V). D3 is the dftd3 library's, with zero damping for RPBE and Becke–Johnson damping for HSE06. The free adsorbate is in a box, at Γ. The DFT code's cutoffs are the middle of a smooth edge, and its single points have its search for lower electronic states. The slab's runs have no spin, and that with the adsorbate was tested for a magnetic state.", "slab": "The slab was cut from the bulk crystal, with 3 trilayers, of which the lowest is held. Its back is bare and relaxed. Its cell has 72 O and 36 Hf, and one adsorbate on one side, which is 0.76 per nm².", "search": "The learned potential PET-MAD with D3 and another learned potential proposed poses from 240 starts and 48 further moves. DFT took a few steps in 13 trials, and went on to relax 3. The search was for the whole molecule, and didn't look for its reactions, whose products may lie much lower. Starts were put in contact, so a barrier may lie between the gas and a structure here.", "known_errors": "Against 25 measured energies of small molecules on bare MgO, TiO₂ and ZnO, r²SCAN+rVV10 passed our check. It missed them by 0.12 eV on average (20% of their mean), always binding too strongly, and changes between like cases by 0.08 eV (23%). The other methods' errors in the energies were 9% in rev-vdW-DF2, 17% in RPBE-D3, 24% in HSE06-D3 and 19% in ωB97M-V. None of those adsorbates had F or Mo, so this case counts as unchecked. In 76 adsorptions of molecules on silicon and, less often, its oxide and nitride, mostly weak ones, the mean differences from our values corrected to CCSD(T) were 8% (0.05 eV) for r²SCAN+rVV10, 10% for rev-vdW-DF2, 12% for ωB97M-V, 15% for RPBE-D3 and 17% for HSE06-D3. In 70 random cases, two searches that were at least as thorough as this one differed by over 0.05 eV in five (by up to 1.2 eV, or about 50%), and in a sixth only one of them found a minimum with the molecule whole. So a lower structure is missed in a few per cent or more. In 25 cases, 1.3 to 2 times the area moved the energy by 0.02 eV on average (1%), and 0.19 at most. In 27 cases on nine crystalline faces, a slab half as thick again moved it by 0.01 eV on average (1%) and 0.08 at most, but on rutile TiO₂(110) the thickness moved it by up to 0.3 eV (12%).", "adsorption_energy_eV": {"r²SCAN+rVV10": -2.81, "rev-vdW-DF2": -2.1, "RPBE-D3": -1.64, "HSE06-D3": -2.67, "ωB97M-V": -2.73}, "agreement": "The 5 functionals agree on the sign. They span 1.17 eV, or 42% of r²SCAN+rVV10's value.", "lower_product_from_another_start": {"about": "So in r²SCAN+rVV10 the whole adsorbate is at best metastable. The barrier to this wasn't calculated and may be high, and other products may lie lower.", "binding": "It is split into F5Mo (bonded to the surface's Hf and O) and F (bonded to the surface's Hf). Within the adsorbate 1 Mo–F bond opened.", "energy_from_the_same_zero_eV": {"r²SCAN+rVV10": -3.42, "rev-vdW-DF2": -2.71, "RPBE-D3": -2.22, "HSE06-D3": -3.27, "ωB97M-V": -3.44}}, "log10_of_the_desorption_rate_per_s": {"about": "Only an estimate, which takes the binding energy for the barrier. Its prefactor of 1e16 per second is assumed, and could be off by two or three powers of ten. Each 0.1 eV of error in the energy is about another, and r²SCAN+rVV10 mostly binds too strongly, so the true rate is probably higher, and may lie outside the range. A reaction may come first.", "150 °C": {"r²SCAN+rVV10": -17, "range_over_the_functionals": [-17, -4]}, "300 °C": {"r²SCAN+rVV10": -9, "range_over_the_functionals": [-9, 2]}}, "in_r²SCAN+rVV10": {"geometry": {"about": "A bond here is a distance within 0.4 Å of the sum of two covalent radii, or 0.3 Å with H.", "binding": "Its Mo is bonded to 1 O of the surface; 3 of its F are each bonded to 1 Hf of the surface.", "bonds_to_the_surface": {"adsorbate Mo (which had bonds to 6 F) to surface O (which had bonds to 3 Hf)": {"ang": [1.84], "bond_index_ICOBI": [1.09]}, "adsorbate F (which had bonds to 1 Mo) to surface Hf (which had bonds to 6 O)": {"ang": [2.11, 2.18, 2.24], "bond_index_ICOBI": [0.41, 0.33, 0.27]}}, "height_of_its_lowest_F_over_the_outermost_O_ang": 0.75, "its_most_changed_bonds_free_and_adsorbed_ang": {"Mo–F": [[1.829, 2.109], [1.829, 2.007], [1.829, 2.003], [1.829, 1.81]]}, "largest_move_in_the_slab_but_for_H_ang": {"O": 0.3}, "shortest_distance_to_its_periodic_images_ang": 8.6}, "parts_of_the_energy_eV": {"straining_the_slab": 1.46, "straining_the_adsorbate": 3.23, "joining_the_two_in_those_shapes": -7.5}, "rVV10's_term_within_the_whole_eV": -0.49, "bader_charges_e": {"net_on_the_adsorbate's_atoms": -0.5, "at_its_closest_bonds_before_and_after": {"adsorbate Mo (which had bonds to 6 F)": [3.25, 3.12], "surface O (which had bonds to 3 Hf)": [-1.39, -1.12], "adsorbate F (which had bonds to 1 Mo)": [-0.54, -0.71], "surface Hf (which had bonds to 6 O)": [2.69, 2.74]}}, "dipole_of_the_free_adsorbate_debye": 0.0, "shift_of_the_vacuum_level_on_adsorption_eV": 0.42, "structure": {"about": "In Å, from the slab's nearest atom, with z along the outward normal.", "cell_ang": [[11.87, 0.0, 0.0], [-4.945, 11.033, 0.0], [0.0, 0.0, 30.0]], "adsorbate": ["Mo -0.18 -0.03 1.83", "F 0.23 1.90 1.44", "F -1.39 -1.33 2.21", "F 1.36 0.11 2.78", "F 0.79 -1.73 1.43", "F -0.93 0.82 3.28", "F -1.99 0.75 1.07"], "nearest_atoms_of_the_slab": ["O 0.00 0.00 0.00", "Hf -2.11 0.60 -1.03", "Hf 1.15 2.22 -0.51", "Hf 0.53 -2.08 -0.77", "O -0.04 4.05 -0.17", "O 2.63 1.20 0.32", "O -4.01 0.05 -0.78", "O -0.73 -3.56 -0.14", "O 2.50 -1.35 -0.83", "O -3.20 2.39 -0.96", "O 1.73 -3.73 -0.64", "O -3.67 -2.44 0.32", "O -0.75 2.06 -1.68", "O -1.50 -1.38 -1.51", "O 2.39 3.78 -0.61"]}}, "orbital_levels_from_the_vacuum_eV": {"about": "A thin slab's edges differ from a thick crystal's, and may be those of either face. An empty level within 1.2 eV of the vacuum is left out.", "r²SCAN+rVV10": {"clean_slab_over_the_whole_zone": {"highest_filled": -6.84, "lowest_empty": -2.36}, "free_adsorbate": {"highest_filled": -11.13, "lowest_empty": -6.26}, "clean_slab_on_the_mesh": {"highest_filled": -6.86, "lowest_empty": -2.3}, "with_the_adsorbate_on_the_mesh": {"highest_filled": -7.28, "lowest_empty": -6.02, "shares_of_those_on_the_adsorbate": [0.0, 0.87]}}, "HSE06": {"clean_slab_over_the_whole_zone": {"highest_filled": -7.52, "lowest_empty": -1.91}, "free_adsorbate": {"highest_filled": -12.32, "lowest_empty": -6.09}, "with_the_adsorbate_on_the_mesh": {"highest_filled": -7.99, "lowest_empty": -5.8, "shares_of_those_on_the_adsorbate": [0.0, 0.88]}}}, "runs_below": "They are those on the slab with its adsorbate, and any that ran out of memory. The references' had like inputs, and are left out with their warnings. The first steps were stopped after six on purpose, which the DFT code can call a failure.", "run_times": ["relaxations with a learned potential, and not DFT (115 atoms): 45 s on one shared H100.", "search for poses with the learned potential PET-MAD-S 1.6.0 and D3 (115 atoms): 1,439 s on 16 vCPUs (AMD EPYC).", "r²SCAN+rVV10 first steps from several poses in the DFT code, 4 runs (115 atoms): 194 to 510 s each on 8 vCPUs (AMD EPYC).", "r²SCAN+rVV10 relaxation, 3 runs (115 atoms): 116 to 148 s each on 8 vCPUs (AMD EPYC).", "r²SCAN+rVV10 single point, 2 runs (115 atoms): 336 to 555 s each on 8 vCPUs (AMD EPYC).", "rev-vdW-DF2 and RPBE single points, 2 runs (115 atoms): 69 to 90 s each on 8 vCPUs (AMD EPYC).", "HSE06 single point, 2 runs (115 atoms): 23 to 24 s each on one H200.", "ωB97M-V single point, 2 runs (115 atoms): 28 to 34 s each on one H200."]}